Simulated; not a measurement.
{"material": "amorphous Ga₀.₆La₀.₄O₁.₅ on 4H-SiC", "family": "amorphous insulators on GaN and silicon carbide", "design": {"channel": "4H-SiC", "host": "Ga", "guest": "La", "share": 0.4, "nitrogen": 0}, "what": "one cell of amorphous Ga₀.₆La₀.₄O₁.₅", "formula": "Ga25La17O63", "method": "Quenched from the melt with the learned potential PET-MAD, which also gave the vibrations, and relaxed with its cell in r²SCAN (our DFT code). The gap with vibrations is from one snapshot, so its difference from the gap at rest is noisy. A gap is at Γ. It passes over one filled level for every 20 anions, and up to as many empty ones that are spread over fewer than ten atoms. The optical permittivity is from r²SCAN in VASP.", "check_against_measurements": {"summary": "Barriers for holes were compared with 18 photoemission values from three groups, mostly of simple oxides on GaN. A change of insulator within one group's values was 0.63 eV off, against 1.03 eV for predicting no change, but among the metal oxides alone it was hardly better than predicting no change. Barriers for electrons failed the same check (1.6 eV off, no better than no change), and oxynitrides, the interface's own dipole and the other properties are unchecked.", "properties": {"barrier for holes": {"bar": "missed, with an error in a change of 0.63 eV, where 0.5 was allowed and predicting no change gives 1.03", "least_change_taken_as_resolved": "0.65 eV"}}, "failed": {"barrier for electrons": "an error in a change of 1.63 eV, against a bar of 0.50 and 1.60 for predicting no change"}}, "known_limit": "Against 12 measured cases on GaN and SiC, ten of this method's conduction edges were within about 0.8 eV, as often high as low. MgO's was about 3 eV too low, and that of an oxide of Al and Ti 1.5 eV too high. So a change in the barrier for electrons between insulators was no better than predicting none.", "caveats": ["By our own rule, a cell is partly crystallised if its cations' strongest Bragg peak is over half a perfect crystal's. Glassy ones have 0.15 to 0.4 of it, and some lie between.", "The hybrid's gaps of these glasses can miss those of real films by about 2 eV either way. Silica's is 9.9 eV against a measured 8.9 (Afanas'ev and Stesmans, 2000), and MgO's barriers on GaN are 2.3 eV for holes and 0.1 for electrons, against a measured 1.2 and 2.8 (Supardan and colleagues, 2019)."], "quench_ps": 14.1, "partly_crystallised": false, "density_g_cm3": 5.481, "optical_permittivity_zz": 3.68, "gap_ev": {"r2scan": 3.403, "hse06": 4.44, "dielectric_dependent_pbe0": 5.378, "dielectric_dependent_pbe0_with_vibrations": 5.03}, "cations": {"Ga": {"anions_around": 4.2, "median_bond_angstrom": 1.856}, "La": {"anions_around": 7.235, "median_bond_angstrom": 2.526}}, "largest_force_left_ev_angstrom": 0.026, "structure_from_learned_potential": {"lattice_angstrom": [[11.558, 0.0, 0.0], [0.0, 11.558, 0.0], [0.0, 0.0, 11.558]], "sites_fractional": [["Ga", 0.9349, 0.4947, 0.3459], ["O", 0.1047, 0.8242, 0.8894], ["O", 0.4853, 0.4126, 0.3261], ["Ga", 0.2179, 0.1394, 0.6812], ["La", 0.8012, 0.5945, 0.1142], ["O", 0.8035, 0.9994, 0.7427], ["O", 0.0253, 0.0469, 0.8188], ["La", 0.3349, 0.2499, 0.3845], ["O", 0.2048, 0.8724, 0.5221], ["O", 0.5761, 0.6563, 0.3533], ["O", 0.8528, 0.1251, 0.5536], ["O", 0.9487, 0.8849, 0.6329], ["O", 0.7403, 0.7645, 0.9762], ["O", 0.8848, 0.608, 0.7458], ["La", 0.2043, 0.498, 0.1957], ["Ga", 0.9618, 0.5257, 0.8639], ["La", 0.4309, 0.9987, 0.0544], ["O", 0.8045, 0.0236, 0.2846], ["Ga", 0.752, 0.2816, 0.0078], ["Ga", 0.9941, 0.3129, 0.1395], ["O", 0.462, 0.3203, 0.5562], ["Ga", 0.7772, 0.878, 0.631], ["Ga", 0.6895, 0.084, 0.8208], ["La", 0.2008, 0.5166, 0.5824], ["O", 0.0604, 0.6681, 0.5816], ["O", 0.384, 0.6145, 0.1993], ["O", 0.7808, 0.5089, 0.3099], ["Ga", 0.5077, 0.0297, 0.3327], ["O", 0.028, 0.1811, 0.0321], ["O", 0.0332, 0.3851, 0.2866], ["O", 0.6184, 0.3459, 0.9513], ["O", 0.5927, 0.0788, 0.4596], ["Ga", 0.4849, 0.4579, 0.481], ["Ga", 0.6094, 0.8236, 0.8854], ["O", 0.6546, 0.3743, 0.7268], ["La", 0.8938, 0.8046, 0.8554], ["O", 0.8297, 0.4542, 0.924], ["O", 0.079, 0.1242, 0.6048], ["O", 0.9089, 0.9634, 0.0248], ["La", 0.449, 0.9667, 0.6463], ["Ga", 0.6868, 0.4629, 0.8514], ["O", 0.4524, 0.1475, 0.2391], ["Ga", 0.5211, 0.5514, 0.2487], ["Ga", 0.0606, 0.8182, 0.5376], ["La", 0.4992, 0.3051, 0.1237], ["La", 0.0132, 0.2413, 0.4398], ["O", 0.2288, 0.6211, 0.998], ["Ga", 0.9171, 0.5975, 0.5928], ["O", 0.5443, 0.93, 0.2183], ["O", 0.3301, 0.562, 0.7469], ["La", 0.4492, 0.6284, 0.9982], ["Ga", 0.2363, 0.0087, 0.4518], ["Ga", 0.1647, 0.969, 0.8765], ["Ga", 0.9492, 0.0509, 0.6663], ["O", 0.2683, 0.0081, 0.7649], ["O", 0.8145, 0.6817, 0.4928], ["O", 0.3838, 0.5745, 0.51], ["O", 0.4784, 0.8055, 0.5478], ["O", 0.5789, 0.1357, 0.7215], ["O", 0.7059, 0.7877, 0.7346], ["O", 0.1107, 0.8031, 0.1534], ["O", 0.3705, 0.959, 0.3799], ["O", 0.0934, 0.4035, 0.0531], ["O", 0.3472, 0.4215, 0.947], ["O", 0.5898, 0.586, 0.8557], ["O", 0.3135, 0.1104, 0.553], ["O", 0.4803, 0.8191, 0.7877], ["O", 0.1003, 0.4827, 0.8016], ["La", 0.0588, 0.0159, 0.1744], ["O", 0.5086, 0.8125, 0.019], ["O", 0.8358, 0.342, 0.1303], ["La", 0.7193, 0.9218, 0.1232], ["La", 0.5134, 0.6558, 0.6735], ["O", 0.215, 0.0227, 0.0212], ["O", 0.6321, 0.4995, 0.5311], ["La", 0.4616, 0.3038, 0.7966], ["O", 0.7554, 0.905, 0.4786], ["O", 0.7917, 0.7653, 0.2363], ["O", 0.9473, 0.4661, 0.5049], ["O", 0.6892, 0.1712, 0.1163], ["O", 0.9612, 0.1811, 0.2413], ["O", 0.996, 0.831, 0.3843], ["O", 0.8037, 0.1795, 0.8924], ["Ga", 0.1109, 0.725, 0.0129], ["Ga", 0.9327, 0.0955, 0.9395], ["O", 0.9714, 0.6468, 0.9769], ["O", 0.1901, 0.3496, 0.4741], ["La", 0.6666, 0.2743, 0.5633], ["O", 0.2613, 0.2589, 0.7723], ["Ga", 0.8345, 0.8064, 0.3794], ["O", 0.5986, 0.5249, 0.1153], ["Ga", 0.7976, 0.1915, 0.2339], ["Ga", 0.7023, 0.5882, 0.421], ["La", 0.22, 0.2533, 0.9807], ["Ga", 0.0767, 0.7249, 0.2892], ["O", 0.6262, 0.985, 0.9264], ["O", 0.1952, 0.651, 0.3605], ["O", 0.7645, 0.2358, 0.3822], ["O", 0.9847, 0.6062, 0.2405], ["Ga", 0.7555, 0.0654, 0.4318], ["O", 0.1558, 0.099, 0.3506], ["O", 0.4232, 0.1856, 0.9759], ["La", 0.3821, 0.75, 0.3814], ["Ga", 0.2398, 0.5172, 0.8705], ["O", 0.2943, 0.3209, 0.1831]]}, "structure_after_r2scan": {"lattice_angstrom": [[11.449, -0.104, -0.103], [-0.104, 11.788, -0.153], [-0.103, -0.153, 11.48]], "sites_fractional": [["Ga", 0.9391, 0.4929, 0.3433], ["O", 0.1089, 0.8271, 0.8897], ["O", 0.4878, 0.4198, 0.3202], ["Ga", 0.2209, 0.1392, 0.6806], ["La", 0.8044, 0.5907, 0.1108], ["O", 0.8004, 0.9975, 0.74], ["O", 0.024, 0.0442, 0.821], ["La", 0.325, 0.2513, 0.3824], ["O", 0.2074, 0.8788, 0.5279], ["O", 0.5805, 0.6576, 0.3596], ["O", 0.8536, 0.1193, 0.5541], ["O", 0.9479, 0.883, 0.6333], ["O", 0.7396, 0.7646, 0.9699], ["O", 0.8858, 0.6142, 0.7433], ["La", 0.2068, 0.5007, 0.1892], ["Ga", 0.9619, 0.5331, 0.8602], ["La", 0.4336, 0.0049, 0.0515], ["O", 0.8046, 0.026, 0.2823], ["Ga", 0.7485, 0.2753, 0.0107], ["Ga", 0.9953, 0.3115, 0.1396], ["O", 0.4594, 0.3209, 0.5455], ["Ga", 0.7739, 0.8761, 0.6274], ["Ga", 0.687, 0.0819, 0.8172], ["La", 0.1988, 0.5141, 0.5871], ["O", 0.0675, 0.6721, 0.5843], ["O", 0.387, 0.6182, 0.1969], ["O", 0.7827, 0.5087, 0.3091], ["Ga", 0.5018, 0.0342, 0.3332], ["O", 0.0285, 0.1796, 0.0339], ["O", 0.0382, 0.3855, 0.2874], ["O", 0.6204, 0.3471, 0.9538], ["O", 0.5954, 0.0769, 0.4599], ["Ga", 0.4848, 0.458, 0.478], ["Ga", 0.6084, 0.8258, 0.8838], ["O", 0.658, 0.3652, 0.7271], ["La", 0.8944, 0.8059, 0.8542], ["O", 0.8322, 0.4646, 0.923], ["O", 0.0785, 0.1222, 0.6063], ["O", 0.9047, 0.9648, 0.0241], ["La", 0.4412, 0.9595, 0.6567], ["Ga", 0.6883, 0.4593, 0.8509], ["O", 0.4486, 0.1532, 0.2455], ["Ga", 0.5243, 0.5574, 0.2476], ["Ga", 0.064, 0.8182, 0.541], ["La", 0.5001, 0.3093, 0.129], ["La", 0.0075, 0.2411, 0.4442], ["O", 0.23, 0.6236, 0.9964], ["Ga", 0.9222, 0.602, 0.5913], ["O", 0.5448, 0.9425, 0.2148], ["O", 0.3336, 0.554, 0.7502], ["La", 0.453, 0.6336, 0.9948], ["Ga", 0.2373, 0.0078, 0.4505], ["Ga", 0.1636, 0.9716, 0.8785], ["Ga", 0.9496, 0.0469, 0.666], ["O", 0.2695, 0.0139, 0.7709], ["O", 0.8172, 0.6822, 0.4939], ["O", 0.3817, 0.5702, 0.5079], ["O", 0.4727, 0.8046, 0.5518], ["O", 0.5714, 0.1331, 0.7228], ["O", 0.6992, 0.7897, 0.7293], ["O", 0.1105, 0.8074, 0.1541], ["O", 0.3652, 0.955, 0.37], ["O", 0.093, 0.4006, 0.0497], ["O", 0.345, 0.4234, 0.9539], ["O", 0.5855, 0.5743, 0.8506], ["O", 0.3185, 0.1075, 0.5547], ["O", 0.4718, 0.8092, 0.7936], ["O", 0.0982, 0.4856, 0.7971], ["La", 0.0592, 0.0177, 0.1757], ["O", 0.5147, 0.8161, 0.0235], ["O", 0.8379, 0.3435, 0.1271], ["La", 0.7179, 0.9123, 0.124], ["La", 0.5125, 0.6532, 0.6723], ["O", 0.216, 0.0254, 0.0254], ["O", 0.6332, 0.4992, 0.5339], ["La", 0.4623, 0.3051, 0.8002], ["O", 0.7547, 0.9009, 0.4737], ["O", 0.7938, 0.7629, 0.2332], ["O", 0.9532, 0.4717, 0.504], ["O", 0.6832, 0.1737, 0.1192], ["O", 0.9611, 0.1833, 0.2413], ["O", 0.9974, 0.8266, 0.3866], ["O", 0.8019, 0.1768, 0.8939], ["Ga", 0.116, 0.7298, 0.0114], ["Ga", 0.9297, 0.0934, 0.9405], ["O", 0.9744, 0.653, 0.975], ["O", 0.1846, 0.344, 0.4861], ["La", 0.6599, 0.2673, 0.5597], ["O", 0.2614, 0.2598, 0.774], ["Ga", 0.8348, 0.7991, 0.3804], ["O", 0.6, 0.5314, 0.113], ["Ga", 0.7965, 0.1875, 0.2367], ["Ga", 0.7047, 0.5829, 0.4238], ["La", 0.2202, 0.2519, 0.9822], ["Ga", 0.0759, 0.726, 0.2856], ["O", 0.6227, 0.9849, 0.9215], ["O", 0.1972, 0.6553, 0.3542], ["O", 0.7704, 0.2359, 0.3864], ["O", 0.9873, 0.6021, 0.2369], ["Ga", 0.7566, 0.0586, 0.4319], ["O", 0.154, 0.0982, 0.3535], ["O", 0.4244, 0.1893, 0.9781], ["La", 0.3819, 0.7494, 0.3808], ["Ga", 0.2395, 0.5132, 0.8721], ["O", 0.2919, 0.3226, 0.1841]]}, "run_times": ["r²SCAN and HSE06 on the channel's crystal in our DFT code (8 atoms): 8 s on 16 vCPUs (Intel Xeon).", "melt, quench and vibrations of the glass with PET-MAD, 6 runs (105 atoms): 949 to 1,960 s each on 4 vCPUs (AMD EPYC, Intel Xeon).", "r²SCAN relaxation of the glass in our DFT code, 6 runs (105 atoms): 133 to 322 s each on 16 vCPUs (AMD EPYC).", "levels of the glass in our DFT code, once with HSE06 and twice with dielectric-dependent PBE0, 6 runs (105 atoms): 443 to 688 s each on 16 vCPUs (AMD EPYC, Intel Xeon).", "melt and quench of the insulator on the channel with PET-MAD, 10 runs (280 atoms): 864 to 2,661 s each on 16 vCPUs (AMD EPYC, Intel Xeon).", "r²SCAN relaxation of the stack in our DFT code, 10 runs (376 atoms): 173 to 838 s each on 16 vCPUs (Intel Xeon)."]}